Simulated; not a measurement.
{"formula": "Cs4HF3", "space_group": "Pm-3m", "property": "refractive index and optical absorption", "method": {"name": "r²SCAN+rVV10 by independent particles, moved to HSE06's gap, without excitons, local fields, phonons or spin–orbit coupling", "program": "dft", "known_error": "In our tests on 54 crystals with direct gaps over 1.2 eV, it missed the refractive index measured below the gap by 3% on average, while Abbe numbers were about a quarter too high, and absorption near the edge was often only half the measured."}, "notes": ["The onsets share the error of HSE06's gap. In our tests on 150 semiconductors to which it gave 1 to 4 eV, HSE06 missed the measured gap by 0.3 eV on average, and was up to about 1 eV too narrow in ionic ones.", "The remaining notes are on the crystal's structure and ground state.", "The gap in r²SCAN+rVV10 is typically 20 to 30% too narrow, by our tests."], "structure": {"cell": {"a": 5.998}, "sites": [["Cs", "1a", 0, 0, 0], ["Cs", "3c", 0, 0.5, 0.5], ["H", "1b", 0.5, 0.5, 0.5], ["F", "3d", 0.5, 0, 0]], "relaxed_in": "r²SCAN+rVV10", "starting_structure": "a calculated one from the Alexandria database"}, "values": {"refractive_index_at_long_wavelengths": 1.6, "electronic_permittivity": 2.57, "refractive_index_at_589_nm": 1.63, "abbe_number": 34, "onset_of_direct_absorption_at_1_per_μm_eV": 3.94, "onset_above_band_gap_eV": 0.1, "onset_of_direct_absorption_at_10_per_μm_eV": 5.19, "direct_absorption_at_589_nm_per_μm": 0, "efficiency_of_an_ideal_solar_cell_0.5_μm_thick_by_direct_absorption_percent": 0.1}, "ground_state": {"method": "r²SCAN+rVV10", "program": "dft", "energy_above_hull_meV_per_atom": 7, "magnetic_order": "none"}, "notes_on_the_results": {"notes": ["Every transition is moved up by 0.75 eV, which makes the least direct gap 3.92 eV, as in HSE06. The band gap in HSE06 is 3.84 eV, and without phonons nothing is absorbed between the two.", "The transition across r²SCAN+rVV10's least direct gap, at R, is allowed: its Kane energy 2|p|²/m is 2.95 eV, as a mean over polarisations. That is summed over the 3 transitions within about 0.03 eV of the lowest.", "Up to 11 eV, the mean ε₂, smoothed by 0.1 eV, has 5 peaks, of which the lowest in energy and the most prominent are 0.84 at 5.4 eV, 0.85 at 6.8 eV, 1.5 at 7.9 eV and 1.9 at 10.7 eV."]}, "run_times": {"this_property": ["HSE06 single point (8 atoms, 54 k-points): 6 s on 16 vCPUs (Intel Xeon).", "r²SCAN+rVV10 single point with independent-particle optics (8 atoms, 5×5×5 k-mesh, 69 bands, k·p interpolation between the k-points): 17 s on 4 vCPUs (Intel Xeon).", "r²SCAN+rVV10 single point with independent-particle optics (8 atoms, 5×5×5 k-mesh, 1 k-point for the optics, 18 empty bands): 9 s on 4 vCPUs (AMD EPYC).", "Together these used 3.3 vCPU-minutes."]}}